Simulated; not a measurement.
{"formula": "Ba2LaFe2O7", "space_group": "I4/mmm", "property": "magnetic ordering temperature, exchange couplings and magnons", "method": {"name": "r²SCAN linear response, with a classical Monte Carlo", "program": "The DFT code and UppASD 6.0.2"}, "notes": ["These values belong to the calculated collinear order, which may well not be the real one, and another order would have others.", "The spins are turned slightly, with all the electrons free to relax, and the energy is mapped on E = −Σ J e·e over pairs of unit vectors, so a positive J favours parallel spins.", "The response leaves out the U with which the crystal was relaxed.", "The model leaves out anisotropy, which can hold a collinear order against a small gain.", "The Curie–Weiss temperature is much rougher than an ordering temperature, and can have the wrong sign where couplings compete.", "A coupling's neighbours are the number of such pairs that an atom of its first site has, on average.", "An element's sites are numbered as they come in the structure.", "The remaining notes are on the crystal's structure and ground state.", "r²SCAN+U can choose the wrong magnetic order, or give one to a crystal that really has none."], "caution": "Some of these results are doubtful; see the notes after them.", "structure": {"cell": {"a": 3.963, "c": 20.947}, "sites": [["Ba", "4e", 0, 0, 0.1818], ["La", "2a", 0, 0, 0], ["Fe", "4e", 0, 0, 0.4062], ["O", "2b", 0, 0, 0.5], ["O", "4e", 0, 0, 0.3131], ["O", "8g", 0, 0.5, 0.0862]], "relaxed_in": "r²SCAN+U (U = 2.5 eV on Fe)", "starting_structure": "a guess, made by putting other elements into another crystal's structure, and relaxing or resizing it with learned potentials"}, "values": {"curie_temperature_K": null, "mean_field_temperature_K": null, "curie_weiss_temperature_K": 270, "model_keeps_the_order": false, "magnon_bandwidth_meV": null, "mean_spins_with_what_they_induce_μB": {"Fe": 4.4}, "chief_couplings": [{"pair": "Fe–Fe", "distance_Å": 3.93, "neighbours": 1, "J_meV": 47.5}, {"pair": "Fe–Fe", "distance_Å": 3.96, "neighbours": 4, "J_meV": 15.3}, {"pair": "Fe–Fe", "distance_Å": 5.58, "neighbours": 4, "J_meV": 1.6}, {"pair": "Fe–Fe", "distance_Å": 5.6, "neighbours": 4, "J_meV": -0.47}, {"pair": "Fe–Fe", "distance_Å": 7.93, "neighbours": 4, "J_meV": -12.1}, {"pair": "Fe–Fe", "distance_Å": 8.86, "neighbours": 8, "J_meV": 0.7}, {"pair": "Fe–Fe", "distance_Å": 8.86, "neighbours": 4, "J_meV": -0.3}, {"pair": "Fe–Fe", "distance_Å": 10.84, "neighbours": 8, "J_meV": -0.04}]}, "ground_state": {"method": "r²SCAN+U", "program": "dft", "energy_above_hull_meV_per_atom": 10, "magnetic_order": "ferromagnetic", "kind_of_order_is_decided_in_this_method": false}, "notes_on_the_results": {"notes": ["An oxide or a halide without a gap is often a false metal, whose couplings can be far from the real crystal's.", "In this calculation it is a metal. The moments on O1 (0.11 μB), O2 (0.19 μB) and O3 (0.19 μB) count as induced, and not as spins. Induced moments are by Hirshfeld's partitioning.", "All of one atom's couplings add up to: Fe +69.8 meV. The model fades them out between 12 and 24 Å, and each sum is of the faded ones, though the chief couplings are given whole.", "Cooled in UppASD, the model ends in a spiral or canted state, 18 meV per spin below this order. That gain is 34.2% of the cooled state's energy. In that state the Fe–Fe pairs at 3.96 Å that are parallel in this order have a mean cosine of +0.31, and the Fe–Fe pairs at 7.93 Å that are parallel in this order have a mean cosine of −0.81.", "In a classical Monte Carlo (UppASD) the cooled state orders at 154 K, against 404 K in mean field. Since that state isn't the collinear order that was calculated, neither of its temperatures is given as a value. Couplings from small turns may not hold so far from the calculated order, so they suggest only that turning some spins would lower it. In one direction its order has next to no stiffness, since its layers or chains are hardly coupled or since couplings cancel, and a lone layer or chain of such spins never quite orders. So the Monte Carlo's figure is only an estimate: the temperature at which the order spreads across the finite sample that was simulated, or across one of its layers. Whether and where the real crystal orders would depend on its anisotropy and on quantum fluctuations, which are left out.", "The response is on a k-mesh of 675 points, with a smearing of 0.1 eV.", "A metal's distant couplings converge slowly. In our test on 142 metals of up to 16 atoms, by the force theorem, a k-mesh 1.5 times as fine, with the couplings faded out by 36 Å, changed the mean-field temperature by a median 1%. It changed those stiffnesses and magnon speeds that we would give as values by a median 3%, and one in ten by over 14%, and it reversed the order's stability against small turns in 9 of the metals.", "The remaining notes are on the crystal's structure and ground state.", "The magnetic order is undecided, since the lowest states are too close to rank with confidence.", "The crystal comes out as a metal with its U, which suits insulators: a U favours moments, and an order of charges or orbitals that would open a gap can be missed."]}, "run_times": {"this_property": ["r²SCAN single point (12 atoms, 100 k-points, spin-polarised, light settings): 17 s on 4 vCPUs (AMD EPYC).", "r²SCAN single point with exchange couplings (12 atoms, 675 k-points, spin-polarised): 9.0 min on 4 vCPUs (Intel Xeon).", "UppASD, classical Heisenberg Monte Carlo temperature scan with the model's ground state (2 spins and 696 couplings per cell, supercells of some thousands of spins): 9.0 min on 2 vCPUs (AMD EPYC).", "Together these used 55 vCPU-minutes."]}}